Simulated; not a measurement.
{"step": "Ti(CH3)2Cp2* → Ti(CH3)Cp2* + CH3*", "covered_by": "(Cp)*, 5 in the cell, or 2.8 a nm²", "abbreviations": {"Cp": "cyclopentadienyl, C5H5"}, "face": "C54-TiSi₂(111)", "about": "Part of a network of reactions for the thermal atomic layer deposition of TiSi2 on itself. The slab was cut from the crystal at rev-vdW-DF2's lattice (a = 4.805, b = 8.267, c = 8.541 Å), and is 6.9 Å thick, with its lowest 42% of atoms held and Si outermost. In rev-vdW-DF2 it had the lowest surface energy of 26 endings of 9 low-index faces that aren't polar, each in its smallest cell, at chemical potentials midway between those of the film's equilibria with its two neighbouring solids. In rev-vdW-DF2's tests of this slab with Cl, CO and an adatom, a finer k-mesh than the energies' moved an energy of adsorption by up to 0.01 eV (1.1%), a wider cell (where the site was the same) by 0.006 eV (0.5%), and more held layers by 0.04 eV (3.5%), where the percentages are of those energies' mean size. The film is taken to be this form of the crystal, though it may grow in another, or be amorphous.", "method": "Plane-wave PAW DFT in our DFT code. rev-vdW-DF2 made the structures and vibrations, from starts that learned potentials proposed, and r²SCAN+rVV10, optB88-vdW and RPBE are single points on those structures. optB88-vdW is close kin to rev-vdW-DF2, so their agreement shows little. RPBE has no dispersion, so it binds large fragments too weakly, to the slab and to each other. A star marks what is adsorbed. Energies are electronic, with no zero-point energy unless they say so. PET-MAD ran with D3 dispersion. The slab is Ti32Si64, with its lowest 40 atoms held, in a cell of 1.82 nm² by 27.5 Å, with a dipole correction. Its k-mesh is 2×2 shifted for structures and 2×2 shifted for energies, which are extrapolated from a Gaussian smearing of 0.2 eV. Each energy had a search for lower electronic states. rev-vdW-DF2's also tested for a magnet, and the other methods have spin only where it found one. In a bond or a structure the slab's atoms are marked (s) and the layer's (l), and z is from the slab's highest atom under the layer alone. Atoms count as bonded within 1.22 times the sum of their covalent radii plus 0.1 Å, and hollows of different stacking aren't told apart. Wavenumbers are with the slab held still, so by the reduced mass the stretch of a bond to one of its atoms is too low, by up to about half where that atom is much the lighter. The layer is held still too, so the stretch of a heavy atom's bond to one of its light atoms can be several times too low. The layer's copies are spectators, and whatever the equation names is added to them. Every structure has that same count, which stay whole on the slab but are arranged anew, and its energy is taken against the layer alone, as its own search arranged it, which needn't be the lowest way. What is added can squeeze the spectators into the rest of a small cell, which can cost more than on a wide face at this coverage. Only a metal atom that is added, bare or in a complex, may bond to spectators, and not if one of its ligands is their like. Any other bond to one counts as another species, and so as another step. Whether such a layer would form, or last at a process's temperature, isn't tested here. Each reactant and product is at its lowest found, in a cell of its own with the whole layer. But Ti(CH3)2Cp2* was sought by landing the free molecule, so a lower form may lie behind a barrier. A path may pass through such a form, and the values still count from the given one.", "the_layer_alone_in_rev-vdW-DF2": {"copies_by_their_bonds": {"C to 1 Si": 5}}, "search": "The learned potential PET-MAD began 18 scans and 40 guesses with the bonds half made, tried tops in 80 further arrangements of the spectators, and refined the lowest. DFT tried 2 of its lowest paths, and a lower one may exist. Moves between sites, of the spectators too, are taken to be faster than the step.", "known_errors": ["Against 15 barriers of small molecules on Ru, Rh, Ir and NiAl, derived from measurements (three are those of functionals that match molecular beams, one of them RPBE), the mean absolute error was 0.41 eV (46% of the mean size) in rev-vdW-DF2, 0.50 (55%) in r²SCAN+rVV10, 0.35 (39%) in optB88-vdW and 0.16 (18%) in RPBE. On average rev-vdW-DF2 put the 7 from the gas 0.56 eV (77%) too low, the 5 splittings on the surface 0.29 eV (31%) too low and the 3 recombinations 0.28 eV (22%) too high. In rev-vdW-DF2, 29 differences between them of over 0.2 eV (0.87 on average) were 58% off, and 86% had the right sign. So rev-vdW-DF2 missed our pass mark (0.2 eV and 25%, with differences under 50% off and 85% right in sign). RPBE met it. Trends between faces are barely tested. No measured case had a halogen, a precursor or a large ligand, or was on Mo or a silicide.", "In all 26 whole reactions that were checked against tabulated enthalpies (of metal halides, carbonyls and RuO₄), all four methods put the way from the gaseous precursor to the film too far uphill, by a mean 1.6 to 1.9 eV a molecule (47% to 57% of the mean size). Their spread doesn't show this error, and how it's shared among the steps is unknown.", "That check is of clean faces. Among spectators only two values were checked, water's binding among O on Ru and CO's barrier to burning among O on Rh (with 0.44 of a layer, against the measured 0.5), and the mean absolute error was 0.18 eV (20% of the mean size) in rev-vdW-DF2, 0.33 (37%) in r²SCAN+rVV10, 0.18 (21%) in optB88-vdW and 0.27 (30%) in RPBE. These are too few for a pass.", "A lower arrangement may exist. A fragment that is no step's reactant has seldom had such a start.", "Of 161 random states and tops on covered faces, a search twice as long from another seed found one lower by over 0.1 eV for 29 (18%), by 1.12 eV at most, and only a higher one for 25. It found one for 1 of the 2 that had none.", "In 14 random cases with no spin in the narrower cells, VASP's r²SCAN+rVV10 gave the saddles' heights over their two ends within 0.008 eV of this program's on average (1.0% of their mean size), and 0.04 eV at worst."], "outcome": "On the lowest proposed path DFT found no saddle, and its products relaxed straight back to the reactants. The path may rise further, so the barrier is a lower bound for it. The top is no stationary point: DFT relaxed it with its reacting coordinates held where PET-MAD's path was highest, and with springs on any other bond within the adsorbate that was about to part.", "top_above_the_reactants_eV": {"covered": {"rev-vdW-DF2": 0.19, "r²SCAN+rVV10": 0.21, "optB88-vdW": 0.21, "RPBE": 0.19, "range": "0.02 eV, 10% of their mean size (0.02 eV without RPBE)"}, "clean": {"rev-vdW-DF2": 0.13, "r²SCAN+rVV10": 0.08, "optB88-vdW": 0.19, "RPBE": 0.13}}, "top_above_the_free_molecule_eV": {"covered": {"rev-vdW-DF2": -0.56, "r²SCAN+rVV10": -0.63, "optB88-vdW": -0.75, "RPBE": 1.03, "range": "1.78 eV, 240% of their mean size (0.19 eV without RPBE)", "signs": "differ, but only by RPBE's"}, "clean": {"rev-vdW-DF2": -0.54, "r²SCAN+rVV10": -0.63, "optB88-vdW": -0.62, "RPBE": 0.5}}, "rates": {"about": "By transition-state theory, at kT/h over the highest in free energy of the top and the two sides, with no tunnelling, diffusion or count of equivalent paths. Where two fragments meet, a constant is per site, and is to be multiplied by both coverages. The adsorbate's atoms vibrate harmonically on a rigid slab, with imaginary modes and those under 50 cm⁻¹ raised to that, which understates the entropy of what is loosely bound. They leave out the layer's own vibrations and the entropy of its arrangements. The products apart have no energy here, so no rise to them is counted.", "°C": [200, 300, 400], "forward": {"rev-vdW-DF2_zero_point_change_to_the_top_eV": 0.01, "rev-vdW-DF2_prefactor_over_the_top_at_300_°C_per_s": "1.4e+12", "log10_rate_constant_per_s": {"rev-vdW-DF2": [10.1, 10.4, 10.7], "r²SCAN+rVV10": [9.8, 10.2, 10.5], "optB88-vdW": [9.8, 10.2, 10.5], "RPBE": [10.1, 10.4, 10.7], "range": [0.3, 0.2, 0.2], "range_without_RPBE": [0.3, 0.2, 0.2]}}, "from_the_gas": {"about": "Of an ideal gas that is trapped at every collision, and then either leaves or takes this step, on 15 sites a nm². It assumes a free way to where the path begins, which may be a ready hole in the layer, so the real chance may be orders of magnitude lower.", "collisions_per_site_and_s_at_10_Pa": [5600.0, 5100.0, 4700.0], "log10_chance_per_collision_if_the_way_in_is_free": {"rev-vdW-DF2": [-0.2, -0.8, -1.3], "r²SCAN+rVV10": [0.0, -0.3, -0.8], "optB88-vdW": [0.0, 0.0, -0.2], "RPBE": [-16.8, -14.7, -13.2], "range": [16.8, 14.7, 13.0], "range_without_RPBE": [0.2, 0.8, 1.1]}}}, "in_rev-vdW-DF2": {"apart": {"Ti(CH3)2Cp2*": "it lies clear of the slab"}, "along_the_path": {"before": {"eV_against_the_top_on_the_structures_mesh": -0.14, "parting_Ti1–C2_Å": 2.56, "bonded": "C to 1 Si"}, "top": {"eV_against_the_top_on_the_structures_mesh": 0.0, "parting_Ti1–C2_Å": 2.27, "bonded": "C to 1 Si"}}, "at_the_top": {"bonds_to_the_slab_Å": {"C2–Si(s)": [2.42]}, "own_bonds_Å": {"Ti1–C2": 2.27, "Ti1–C6": 2.17, "Ti1–C10": 2.42, "Ti1–C12": 2.42, "C10–C12": 1.42, "Ti1–C14": 2.37, "C12–C14": 1.42, "Ti1–C16": 2.36, "C14–C16": 1.43, "Ti1–C18": 2.4, "C10–C18": 1.42, "C16–C18": 1.42, "Ti1–C20": 2.38, "Ti1–C22": 2.4, "C20–C22": 1.42, "Ti1–C24": 2.4, "C22–C24": 1.41, "Ti1–C26": 2.41, "C24–C26": 1.42, "Ti1–C28": 2.4, "C20–C28": 1.42, "C26–C28": 1.41}, "bader_charge_e": 0.07, "bader_charges_e": {"Ti1": 1.69, "C2": -0.49, "C6": -0.37, "C10": -0.12, "C12": -0.13, "C14": -0.15, "C16": -0.15, "C18": -0.11, "C20": -0.15, "C22": -0.12, "C24": -0.15, "C26": -0.12, "C28": -0.11}, "work_function_eV": {"the_layer_alone": 4.34, "with_it": 3.74}, "wavenumbers_cm-1": "47i 34 36 44 50 50 78 93 159 183 205 226 236 240 255 265 278 295 313 318 350 415 472 516 594 596 599 601 655 684 728 789 804 809 810 821 825 831 832 834 836 836 899 904 914 919 1008 1009 1014 1021 1048 1056 1063 1067 1125 1131 1133 1247 1259 1331 1354 1363 1366 1368 1372 1398 1407 1429 1432 1434 1437 2918 2932 2990 3007 3086 3088 3104 3127 3128 3131 3133 3137 3141 3147 3156 3163", "to_the_nearest_spectators_Å": ["H27–H(l) 2.36", "H29–H(l) 2.38", "H5–H(l) 2.44"], "structure_Å": "Ti1 0.00 0.00 4.21; C2 0.27 0.97 2.17; H3 1.33 1.23 2.20; H4 -0.03 0.09 1.60; H5 -0.45 1.79 2.24; C6 0.80 1.76 5.18; H7 0.12 2.63 5.06; H8 0.95 1.60 6.26; H9 1.78 2.02 4.75; C10 -2.10 1.20 4.26; H11 -2.12 2.25 3.97; C12 -2.27 0.09 3.39; H13 -2.46 0.14 2.31; C14 -2.11 -1.09 4.14; H15 -2.17 -2.11 3.76; C16 -1.85 -0.71 5.49; H17 -1.68 -1.39 6.33; C18 -1.85 0.70 5.56; H19 -1.66 1.30 6.44; C20 1.32 -1.44 5.56; H21 1.19 -1.41 6.64; C22 0.62 -2.28 4.66; H23 -0.15 -3.01 4.91; C24 1.05 -1.97 3.35; H25 0.68 -2.41 2.42; C26 2.06 -0.98 3.44; H27 2.60 -0.55 2.60; C28 2.23 -0.65 4.81; H29 2.92 0.08 5.22; Si(s) 0.43 1.72 -0.12; H(l) 4.92 -0.60 2.15; H(l) 4.81 0.91 4.04; H(l) 0.99 3.65 2.88"}}, "notes": ["In RPBE the reactant lies above the free molecule at this structure, so barriers and rates from that state mean little there."], "doubts": ["The barrier to getting through the layer from the gas has no estimate here, and may be what limits this step."], "run_times": ["a search for a fragment's layers with the learned potential PET-MAD (216 atoms): 9,488 s on 16 vCPUs (AMD EPYC).", "anneals by molecular dynamics, and relaxations with a learned potential, and not DFT (146 atoms): 116 s on one shared H100.", "relaxations with a learned potential, and not DFT (146 atoms): 2 s on one shared H100.", "rev-vdW-DF2 relaxation of a slab in our DFT code, 4 runs (146 atoms): 328 to 700 s each on 16 vCPUs (AMD EPYC).", "rev-vdW-DF2 single point on a slab in our DFT code, with a search for lower electronic states, 4 runs (146 to 175 atoms): 39 to 496 s each on 16 vCPUs (AMD EPYC, Intel Xeon).", "a search for a fragment's poses with the learned potential PET-MAD (125 atoms): 930 s on 16 vCPUs (AMD EPYC).", "a search for a step's saddles with the learned potential PET-MAD, 2 runs (125 to 175 atoms): 2,451 to 6,369 s each on 16 vCPUs (AMD EPYC).", "a search for a fragment's poses among spectators with the learned potential PET-MAD (175 atoms): 1,884 s on 16 vCPUs (Intel Xeon).", "rev-vdW-DF2 search for a saddle and its ends in our DFT code, with the learned potential PET-MAD choosing the steps (175 atoms): 6,113 s on 16 vCPUs (Intel Xeon).", "r²SCAN+rVV10 single point on a slab in our DFT code, with a search for lower electronic states, 2 runs (146 to 175 atoms): 128 to 358 s each on 16 vCPUs (AMD EPYC, Intel Xeon).", "optB88-vdW single point on a slab in our DFT code, with a search for lower electronic states, 2 runs (146 to 175 atoms): 37 to 141 s each on 16 vCPUs (AMD EPYC, Intel Xeon).", "RPBE single point on a slab in our DFT code, with a search for lower electronic states, 2 runs (146 to 175 atoms): 31 to 154 s each on 16 vCPUs (AMD EPYC, Intel Xeon).", "rev-vdW-DF2 force constants of an adsorbate by finite differences in our DFT code, 5 runs (175 atoms): 915 to 3,176 s each on 16 vCPUs (AMD EPYC, Intel Xeon)."]}